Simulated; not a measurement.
{"formula": "CdSnP2", "space_group": "I-42d", "property": "thermal expansion", "method": {"name": "the quasi-harmonic approximation to first order (Grüneisen's relation), by finite displacements in r²SCAN+rVV10", "program": "The DFT code for the forces and stresses, with our own scripts for the phonons and their sums", "known_error": "In our test of r²SCAN on 31 insulators without moments, mostly simple and all bonded in three dimensions, the mean coefficient near 300 K was typically 9% from the measured one, and nine in ten were within 20%, while the seven whose axes were compared, all uniaxial, were typically 1 × 10⁻⁶/K off along an axis and 4 at worst, which a crystal that expands more may exceed."}, "notes": ["The phonons are frozen waves at 3 special wavevectors, in supercells of up to 16 atoms, with the crystal pulled and pushed by up to 0.8%.", "The modes and the stiffness are kept as at 0 K, so above 300 K a real crystal's coefficient usually rises further than these do.", "The full quasi-harmonic approximation, which lets the crystal soften as it swells and here, as a simplification, takes each frequency as a straight line in the strain, tends to overshoot in insulators.", "The listed modes are at the volume of 0 K, and their Grüneisen parameters are for pressure from all sides. A single mode's is less sure than a group's, above all at a low frequency.", "Left out are defects, melting and other changes of phase, and any anharmonicity beyond the modes' shift with strain.", "A mean coefficient is over the directions, and at one temperature unless a range is named. The bulk moduli are Reuss's bound. Those at 0 and 300 K are the static lattice's at those temperatures' volumes, so they have only the softening that comes from swelling. The modes are grouped by frequency, and their Grüneisen parameters are weighted by heat capacity. Those, the thermal pressures and any compliances are at the volume of 0 K with zero-point motion, and the mean coefficient is the thermal pressure over three times the modulus there.", "Wavevectors q are in the reciprocal axes of the conventional cell.", "The values leave out spin–orbit coupling."], "caution": "The crystal's structure or ground state is in some doubt; see the notes after the results.", "values": {"mean_linear_expansion_at_300_K_1e-6_per_K": 4.6, "expansion_by_axis_at_300_K_1e-6_per_K": {"a": 5.3, "b": 5.3, "c": 3.2}, "thermal_pressure_by_axis_at_300_K_MPa_per_K": {"a": 0.95, "b": 0.95, "c": 0.87}, "compliances_at_0_K_per_TPa": {"S11 + S12": 12.2, "S13": -7.21, "S33": 19.5}, "mean_linear_expansion_by_temperature_1e-6_per_K": {"100 K": 1.0, "200 K": 3.7, "300 K": 4.6, "400 K": 5.0, "500 K": 5.2, "700 K": 5.4, "1000 K": 5.5, "1300 K": 5.6}, "mean_linear_expansion_from_300_to_1000_K_1e-6_per_K": 5.3, "fully_quasi_harmonic_expansion_at_300_K_1e-6_per_K": 4.7, "mean_gruneisen_parameter_at_300_K": 0.62, "mean_frequency_by_half_of_the_modes_cm-1": {"lower": 90, "upper": 312}, "gruneisen_parameter_by_half_of_the_modes": {"lower": 0.0, "upper": 1.4}, "part_of_mean_expansion_by_half_of_the_modes_1e-6_per_K": {"lower": 0.0, "upper": 4.7}, "thermal_pressure_at_300_K_MPa_per_K": 0.92, "zero_point_swelling_percent_of_volume": 0.4, "volume_at_300_K_Å3_per_atom": 25.37, "density_at_300_K_g_per_cm3": 4.8, "static_bulk_modulus_GPa": 68, "bulk_modulus_at_0_K_GPa": 66, "bulk_modulus_at_300_K_GPa": 66, "heat_capacity_at_constant_pressure_at_300_K_J_per_K_mol_atoms": 22.7, "specific_heat_at_300_K_J_per_g_K": 0.31, "calculated_wavevectors": [{"at": "q = (0, 0, 1)", "percent_of_zone": 25.0, "modes_as_cm-1_and_gruneisen_parameter": [[51, -1.2], [51, -1.2], [58, -0.5], [58, -0.5], [63, -1.1], [63, -1.1], [68, -1.2], [68, -1.2], [119, 1.1], [119, 1.1], [165, 1.2], [165, 1.2], [276, 1.6], [276, 1.6], [290, 1.36], [290, 1.36], [315, 1.34], [315, 1.34], [320, 1.27], [320, 1.27], [334, 1.36], [334, 1.36], [343, 1.26], [343, 1.26]]}, {"at": "q = (1/2, 0, 1/2)", "percent_of_zone": 50.0, "modes_as_cm-1_and_gruneisen_parameter": [[54, -0.9], [55, -0.3], [62, -0.3], [67, -0.3], [69, 0.3], [77, -0.3], [90, 0.1], [90, 0.4], [117, 1.2], [123, 1.1], [145, 1.2], [149, 1.0], [267, 1.51], [277, 1.51], [280, 1.43], [289, 1.44], [301, 1.37], [317, 1.32], [325, 1.35], [328, 1.32], [332, 1.21], [343, 1.32], [344, 1.33], [348, 1.3]]}, {"at": "q = (1/2, 1/2, 0)", "percent_of_zone": 25.0, "modes_as_cm-1_and_gruneisen_parameter": [[48, -1.6], [48, -1.6], [51, -1.5], [51, -1.5], [59, -0.7], [59, -0.7], [85, 0.2], [85, 0.2], [132, 1.2], [132, 1.2], [158, 0.9], [158, 0.9], [276, 1.5], [276, 1.5], [279, 1.45], [279, 1.45], [311, 1.36], [311, 1.36], [322, 1.31], [322, 1.31], [336, 1.34], [336, 1.34], [342, 1.3], [342, 1.3]]}]}, "measured": ["Measured: density 4.85 g/cm³ (chalcopyrite, 298 K, X-ray).", "Measured: density 4.86 g/cm³ (chalcopyrite, from lattice constants)."], "structure": {"cell": {"a": 5.91, "c": 11.553}, "sites": [["Cd", "4a", 0, 0, 0], ["Sn", "4b", 0, 0, 0.5], ["P", "8d", 0.2571, 0.25, 0.125]], "relaxed_in": "r²SCAN+rVV10", "starting_structure": "a calculated one from the Materials Project"}, "ground_state": {"method": "r²SCAN+rVV10", "program": "dft", "energy_above_hull_meV_per_atom": 0, "magnetic_order": "none"}, "notes_on_the_results": {"notes": ["As a check, a set that samples the zone more coarsely (2 special wavevectors, in supercells of up to 16 atoms) gives a mean coefficient of 4.6 × 10⁻⁶/K and a mean Grüneisen parameter of 0.62, both at 300 K. Along an axis the two sets' coefficients differ by up to 0.4 × 10⁻⁶/K. Both sets were chosen by the learned potentials PET-OMAD and PET-MAD, which give 6.0 and 4.7 × 10⁻⁶/K for the mean coefficient at 300 K, on structures that the potentials relaxed and DFT didn't.", "In the coarser set of wavevectors, the Grüneisen parameters of the groups of modes differ by up to 0.01, and their mean frequencies by up to 1%.", "Modes with a negative Grüneisen parameter, which stiffen as the crystal swells, take 1.7 × 10⁻⁶/K from the mean coefficient, which is 27% of what the rest adds. In the coarser set that share is 27%. They lie at 57 cm⁻¹ on average, with 53% of their kinetic energy on Cd.", "In DFT the crystal has no imaginary mode at the wavevectors that were calculated for these numbers, near the volume that zero-point motion gives it. It is stable throughout the zone in the learned potentials PET-OMAD, PET-MAD and PET-OMat, on structures that the potentials relaxed and DFT didn't.", "A separate calculation of its harmonic spectrum, by frozen waves, found no imaginary mode at its own wavevectors.", "The remaining notes are on the crystal's structure and ground state.", "At its size, the gap in r²SCAN+rVV10 is typically 20 to 40% too narrow, by our tests, and can be under half the real one."]}, "run_times": {"this_property": ["The learned potential PET-OMAD, relaxation, and quasi-harmonic phonons in supercells (8-atom unit cell): 2.9 min on 4 vCPUs (AMD EPYC).", "The learned potential PET-MAD, relaxation, and quasi-harmonic phonons in supercells (8-atom unit cell): 3.3 min on 4 vCPUs (AMD EPYC).", "The learned potential PET-OMat, relaxation, and quasi-harmonic phonons in supercells (8-atom unit cell): 2.9 min on 4 vCPUs (AMD EPYC).", "r²SCAN+rVV10 single point, 12 runs (8 atoms, 245 k-points): 17 to 22 s each on 4 vCPUs (AMD EPYC), summing to 3.8 min.", "r²SCAN+rVV10 single point, 92 runs (16 atoms): from 16 s (140 k-points) to 47 s (128 k-points) on 16 vCPUs, summing to 40 min.", "Together these used 12 vCPU-hours."]}}